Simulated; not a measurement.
{"series": "Crystals of W with 4 ligands bound by 1 C, 1 ligand bound by 5 C", "what_changes": "the ligands, or the crystal's form", "about": "These values are gathered from the members' own records, and the series may have further members that aren't given here. A pair of members is compared in the methods that have both. The methods disagree on it if two put it in opposite orders, each by more than any stated margin, and it's otherwise too close to tell if one is within that margin. Signs are counted likewise. A percentage is null where the mean size is within the margin. Agreement between methods doesn't show that they're right.", "quantities": [{"quantity": "the static energy of sublimation, in kJ/mol", "methods_and_checks": ["Plane-wave PAW DFT in VASP 6.6.1, at 520 eV, without spin–orbit coupling. rev-vdW-DF2 relaxed the crystal, with its cell and in its starting symmetry unless a mode at Γ proved clearly unstable, and the free molecule. r²SCAN-D4, r²SCAN+rVV10 and, in all but the dearest crystals, PBE0-D4 are single points on those structures. The compound is taken to stay this crystal and to evaporate whole: melting, other crystal forms, the loss of a ligand and decomposition weren't calculated, so a value doesn't show that it can be sublimed. In a check against measurements, rev-vdW-DF2 met our marks for enthalpies and temperatures, but missed our mark for changes between like compounds. They're mostly halides, carbonyls, cyclopentadienyls and β-diketonates, with no amide or alkoxide. Some vibrations, single points and gases' shapes were redone after its first scores. On 69 measured crystals the enthalpy's mean error was 13% in rev-vdW-DF2, 13% in r²SCAN-D4, 19% in r²SCAN+rVV10 and 11% in PBE0-D4, with biases of +8%, +3%, +17% and +3%. Part of that is the measurements', as two of one compound differ by 13% on average, in the 39 that have several. In rev-vdW-DF2 the change between 92 like pairs was off by 14 kJ/mol (81% of its mean size), with the right sign in 40 of the 53 changes of 10 kJ/mol or more. On 29, the kelvins at which a measured pressure is reached were off by 8%, 12%, 8% and 12%, in that order of methods, and the pressures by a mean 1.0, 1.6, 1.0 and 1.7 powers of ten. For the 16 metal-organics, hypothetical packings included, log10 of the calculated pressure over the measured one averaged +1.2, +1.9, +0.1 and +2.4, and 9 M(acac)3's entropies of sublimation were 12 to 20% too high, which r²SCAN+rVV10's high enthalpies offset. Hypothetical packings were off by 24% in 25 enthalpies and 15% in 6 temperatures, in rev-vdW-DF2. The worst temperature, ZrBr4's, was off by -44%."], "members": [{"member": "W(C5H5)(CF3)(CO)3 (C5H5 is c1cc[cH-]c1; CF3 is F[C-](F)F) in P1, hypothetical, packed as its analogue in COD 1518546", "rev-vdW-DF2": 98.7, "r²SCAN-D4": 94.7, "r²SCAN+rVV10": 108.8, "PBE0-D4": 93.0}, {"member": "W(C5Me5)(CF3)(CO)3 (C5Me5 is Cc1c(C)c(C)[c-](C)c1C; CF3 is F[C-](F)F) in Pna2_1, COD 4065773", "rev-vdW-DF2": 115.4, "r²SCAN-D4": 105.4, "r²SCAN+rVV10": 123.3, "PBE0-D4": 100.4}], "agreement": {"margin": 2.0, "all methods": {"on_each_member's_sign": {"agree": 2, "disagree": 0}, "on_each_pair's_order": {"agree": 1, "disagree": 0}}, "r²SCAN-D4 against rev-vdW-DF2": {"on_each_member's_sign": {"agree": 2, "disagree": 0}, "on_each_pair's_order": {"agree": 1, "disagree": 0}, "mean_difference": -7.0, "mean_absolute_difference_as_percent_of_the_mean_size": 6.5, "mean_absolute_difference_in_changes_between_members_as_percent_of_their_mean_size": 35.9}, "r²SCAN+rVV10 against rev-vdW-DF2": {"on_each_member's_sign": {"agree": 2, "disagree": 0}, "on_each_pair's_order": {"agree": 1, "disagree": 0}, "mean_difference": 9.0, "mean_absolute_difference_as_percent_of_the_mean_size": 8.4, "mean_absolute_difference_in_changes_between_members_as_percent_of_their_mean_size": 13.2}, "PBE0-D4 against rev-vdW-DF2": {"on_each_member's_sign": {"agree": 2, "disagree": 0}, "on_each_pair's_order": {"agree": 1, "disagree": 0}, "mean_difference": -10.4, "mean_absolute_difference_as_percent_of_the_mean_size": 9.7, "mean_absolute_difference_in_changes_between_members_as_percent_of_their_mean_size": 55.7}}}]}